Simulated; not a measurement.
{"formula": "BaAu4Al8Si", "space_group": "I4/mmm", "property": "relaxed structure and formation energy", "method": {"name": "r²SCAN", "program": "our DFT code", "known_error": "On alloys and other crystals with few anions or none in our tests, it missed measured formation enthalpies by 0.05 eV per atom and volumes by 1.5% on average. Its competing phases and elements may have used any of our builds. Put on one zero, their energies agreed within 0.13 meV per atom in nine of ten, but about one magnetic run in fifty ended in another state."}, "notes": ["A learned potential took the relaxation's first steps, and DFT finished it. No distortion of lower symmetry was looked for, except any that an order of spins or orbitals brings, so the crystal may be unstable against one.", "The values with spin–orbit coupling rest on a further run, with no atom moved. All the others leave it out. In our tests on six compounds, our DFT code and VASP differed by 0.01 eV per atom on average in the coupling's effect on the formation energy.", "The hull is built from a list of measured and predicted phases of these elements, in the same method. Most of those were relaxed by a learned potential and then loosely by DFT, which in a few left the potential's cell as it was.", "In our tests the cohesive energies of 22 transition metals missed by 0.4 eV per atom on average, and a compound carries its elements' errors in proportion.", "The states at the Fermi level are averaged over about 0.1 eV.", "A label such as Au1 counts that element's sites, in the structure's order.", "The formation energy is relative to bcc Ba, fcc Au, fcc Al and diamond Si.", "Our list of phases has no other structure of this formula, so none was compared."], "structure": {"cell": {"a": 6.118, "c": 28.884}, "sites": [["Ba", "4d", 0, 0.5, 0.25], ["Au", "2a", 0, 0, 0], ["Au", "2b", 0, 0, 0.5], ["Au", "4e", 0, 0, 0.2027], ["Au", "8g", 0, 0.5, 0.1024], ["Al", "16m", 0.2489, 0.2489, 0.4489], ["Al", "16m", 0.2491, 0.2491, 0.3478], ["Si", "4e", 0, 0, 0.2964]], "relaxed_in": "r²SCAN", "before_relaxation": {"source": "a guess, made by putting other elements into another crystal's structure, and relaxing or resizing it with learned potentials", "space_group": "I4/mmm", "cell": {"a": 6.161, "c": 28.647}, "sites": [["Ba", "4d", 0, 0.5, 0.25], ["Au", "2a", 0, 0, 0], ["Au", "2b", 0, 0, 0.5], ["Au", "4e", 0, 0, 0.2029], ["Au", "8g", 0, 0.5, 0.1034], ["Al", "16m", 0.2495, 0.2495, 0.4489], ["Al", "16m", 0.2495, 0.2495, 0.3471], ["Si", "4e", 0, 0, 0.2959]]}}, "values": {"formation_energy_eV_per_atom": -0.521, "energy_above_hull_meV_per_atom": 0, "cohesive_energy_eV_per_atom": 4.03, "band_gap_eV": 0.0, "states_at_fermi_level_per_eV_per_atom": 0.24, "unenhanced_sommerfeld_coefficient_mJ_per_K2_per_mol_of_atoms": 0.57, "density_g_per_cm3": 7.18, "volume_Å3_per_atom": 19.31, "magnetic_order": "none", "formation_energy_with_spin_orbit_eV_per_atom": -0.556, "band_gap_with_spin_orbit_eV": 0.0, "states_at_fermi_level_with_spin_orbit_per_eV_per_atom": 0.25, "dimensions_of_bonding": 3, "is_polar": false, "nearest_neighbours_Å": {"Au–Al": 2.6, "Al–Si": 2.62, "Ba–Si": 3.34}, "neighbours": {"Ba": "4 Si at 3.34 Å, 4 Au at 3.35 Å and 8 Al at 3.56 Å", "Au1, Au2 and Au4": "8 Al at 2.60 to 2.63 Å [cube]", "Au3": "4 Al at 2.61 Å, 1 Si at 2.71 Å and 4 Ba at 3.35 Å", "Al1": "4 Au (1 at 2.61, 2 at 2.62 and 1 at 2.63 Å) and 6 Al at 2.92 to 3.07 Å", "Al2": "3 Au (2 at 2.60 and 1 at 2.61 Å), 1 Si at 2.62 Å, 5 Al (1 at 2.92, 2 at 3.05 and 2 at 3.07 Å) and 2 Ba at 3.56 Å", "Si": "4 Al at 2.62 Å, 1 Au at 2.71 Å and 4 Ba at 3.34 Å"}, "lowest_mixture_of_other_formulas": [{"formula": "AuAl2", "space_group": "Fm-3m", "share_of_atoms": 0.729, "formation_energy_eV_per_atom": -0.483, "structure_is_from": "the Materials Project"}, {"formula": "BaAu2Al4", "space_group": "Pnma", "share_of_atoms": 0.1, "formation_energy_eV_per_atom": -0.553, "structure_is_from": "Alexandria"}, {"formula": "BaAlSi", "space_group": "P-6m2", "share_of_atoms": 0.086, "formation_energy_eV_per_atom": -0.469, "structure_is_from": "the Materials Project"}, {"formula": "Ba2AuSi3", "space_group": "Fddd", "share_of_atoms": 0.086, "formation_energy_eV_per_atom": -0.658, "structure_is_by_analogy": true}], "energy_above_that_mixture_meV_per_atom": -17}, "notes_on_the_results": {"notes": ["The relaxed crystal is itself among the listed phases, one built by analogy with a form of SmAu₄Al₈Si.", "No moments survive from a start with parallel spins."]}, "run_times": {"relaxation_and_ground_state": ["The learned potential PET-MAD, first guess at the structure, which DFT may not use (28 atoms): 12 s on 4 vCPUs (AMD EPYC).", "Our DFT code, r²SCAN single point, 2 runs (28 atoms): 23 s (64 k-points, light settings) and 28 s (25 k-points, spin-polarised) on 4 vCPUs (Intel Xeon).", "Our DFT code, r²SCAN single point, 2 runs (28 atoms): 8 s (64 k-points, spin-polarised, light settings) and 18 s (243 k-points) on 16 vCPUs.", "Our DFT code, r²SCAN relaxation, 2 runs (28 atoms, 5 steps): 16 s (72 k-points) and 33 s (243 k-points) on 16 vCPUs.", "Our DFT code, r²SCAN single point with band energies (28 atoms, 100 k-points, bands at 60 k-points): 25 s on 16 vCPUs (Intel Xeon).", "Our DFT code, r²SCAN single point with density of states (28 atoms, 49 k-points, 392-point k-mesh for the density of states): 19 s on 16 vCPUs (AMD EPYC).", "Our DFT code, r²SCAN+SOC single point with density of states (28 atoms, 49 k-points, 392-point k-mesh for the density of states): 54 s on 16 vCPUs (Intel Xeon).", "Together these used 50 vCPU-minutes."]}}